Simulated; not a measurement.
{"formula": "C4H12N10O8", "space_group": "P-1", "property": "effective masses", "method": {"name": "r²SCAN+rVV10 without spin–orbit coupling or phonons, as the bare bands' conductivity masses, averaged over each edge's carriers at 300 K", "program": "The DFT code and BoltzTraP2 26.3.1"}, "notes": ["A carrier's mass is the harmonic mean over directions.", "The distance to the next band is the least at one k-point, among the states within 0.1 eV of the edge.", "Values are capped at 50 mₑ. A heavier mass is only rough, and the interpolation's noise can make it far too light.", "Coordinates of k are in the reciprocal axes of the conventional cell."], "caution": "The crystal's structure or ground state is in some doubt; see the notes after the results.", "values": {"electron_mass_mₑ": 6.9, "electron_masses_by_direction_mₑ": {"at 20° from the normal to the ac plane": 3.0, "at 7° from a": 12, "at 4° from the normal to the ab plane": "over 50"}, "electron_density_of_states_mass_mₑ": 10, "effective_density_of_conduction_states_at_300_K_per_cm3": 8e+20, "conduction_bottom_at": "zone-boundary point k = (0, 0, 0.5)", "distance_to_the_next_conduction_band_eV": 0.09, "hole_mass_mₑ": 4.4, "hole_masses_by_direction_mₑ": {"at 15° from b": 2.1, "at 6° from a": 7.2, "at 6° from the normal to the ab plane": 17}, "hole_density_of_states_mass_mₑ": 4.7, "effective_density_of_valence_states_at_300_K_per_cm3": 2.6e+20, "valence_top_at": "zone-boundary point k = (0, 0.5, 0.5)", "distance_to_the_next_valence_band_eV": 0.65}, "structure": {"cell": {"a": 6.272, "b": 6.735, "c": 8.194, "alpha": 69.21, "beta": 84.22, "gamma": 71.49}, "sites": [["C", "2i", 0.0608, 0.3886, 0.0041], ["C", "2i", 0.21, 0.0468, 0.0768], ["H", "2i", 0.0958, 0.3103, 0.402], ["H", "2i", 0.206, 0.3246, 0.5576], ["H", "2i", 0.2803, 0.9487, 0.6173], ["H", "2i", 0.2967, 0.6739, 0.6874], ["H", "2i", 0.3759, 0.7807, 0.818], ["H", "2i", 0.4681, 0.2444, 0.3592], ["O", "2i", 0.1601, 0.4673, 0.7023], ["O", "2i", 0.2249, 0.2355, 0.4816], ["O", "2i", 0.2698, 0.7595, 0.337], ["O", "2i", 0.3651, 0.6834, 0.0976], ["N", "2i", 0.0988, 0.2033, 0.1442], ["N", "2i", 0.1533, 0.3345, 0.8598], ["N", "2i", 0.2478, 0.1151, 0.9051], ["N", "2i", 0.2861, 0.8157, 0.1781], ["N", "2i", 0.3708, 0.7883, 0.6917]], "relaxed_in": "r²SCAN+rVV10", "starting_structure": "a measured one from the Crystallography Open Database"}, "ground_state": {"method": "r²SCAN+rVV10", "program": "dft", "energy_above_hull_meV_per_atom": 390, "magnetic_order": "none"}, "notes_on_the_results": {"notes": ["Electrons, whose edge lies at the zone-boundary point k = (0, 0, 0.5): 2.97 mₑ at 20° from the normal to the ac plane, 11.7 at 7° from a and 78 at 4° from the normal to the ab plane, with a harmonic mean of 6.90. Their density-of-states mass, with all bands and valleys, is 10.0 mₑ. At the edge's own wavevector, the next band lies 0.42 eV higher. Among the states within 0.1 eV of the edge, that vertical distance falls to about 0.09 eV.", "The remaining notes are on the crystal's structure and ground state.", "In our tests on crystals of molecules, so narrow a gap in r²SCAN+rVV10 was typically 25 to 40% narrower than HSE06's, which may itself be too narrow."], "on_the_method": {"known_error": "We have no test on crystals of molecules or on bands as narrow as its electrons' and holes', whose masses depend strongly on the functional, and whose real carriers often hop as small polarons."}}, "run_times": {"this_property": ["r²SCAN+rVV10 single point with band energies, 4 runs (34 atoms, 36 k-points): from 13 s (bands at 300 k-points) to 20 s (bands at 320 k-points) on 16 vCPUs (AMD EPYC), summing to 66 s.", "BoltzTraP2, band interpolation and Boltzmann transport (34 atoms, 3 bands, 358 irreducible k-points): 5 s on 4 vCPUs (AMD EPYC).", "Together these used 18 vCPU-minutes."]}}